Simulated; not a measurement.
{"formula": "NaGd2CuS4", "space_group": "Cmcm", "property": "Mössbauer parameters", "of": {"nucleus": "155Gd"}, "method": {"name": "r²SCAN", "program": "dft", "known_error": "In our tests its isomer shifts missed 17 measured ones by 0.02 mm/s on average, of a range of 0.7."}, "notes": ["The parameters are for atoms at rest. Velocities are for the γ ray of 86.5 keV. The coupling is eQVzz, for the ground level's tabulated quadrupole moment Q of +1270 mb (Stone, IAEA, INDC(NDS)-0833, 2021).", "The isomer shift is against a source in SmPd₃, from the density at the nucleus by a straight line that is fitted to the measured shifts of 17 sites. Thirteen of those sites are in closely related silicides, and none is in an oxide. In our tests on three metals, Vzz was 0.4 to 1.6 times the measured one.", "Spin–orbit coupling is left out, which can move the gradients at and beside Gd. In our tests it moved some heavy elements' by next to nothing, and Bi's in Bi₂Se₃ by over half.", "The gradients are those of the magnetic state, whose order, uneven filling of the orbitals or slight distortion can give a site a gradient or an asymmetry that the structure's symmetry forbids.", "The remaining notes are on the crystal's structure and ground state.", "The gap in r²SCAN is typically 20 to 30% too narrow, by our tests.", "r²SCAN can choose the wrong magnetic order, or give one to a crystal that really has none."], "structure": {"cell": {"a": 3.936, "b": 13.148, "c": 13.721}, "sites": [["Na", "4c", 0, 0.1105, 0.25], ["Gd", "8f", 0, 0.3653, 0.0649], ["Cu", "4c", 0, 0.8411, 0.25], ["S", "4a", 0, 0, 0], ["S", "4c", 0, 0.4412, 0.25], ["S", "8f", 0, 0.2686, 0.6171]], "relaxed_in": "r²SCAN", "starting_structure": "a calculated one, made by putting other elements into a structure from the Materials Project or the Crystallography Open Database and relaxing it with the learned potential PET-OMat"}, "values": {"sites": {"Gd": {"isomer_shift_mm_per_s": 0.53, "quadrupole_coupling_mm_per_s": -0.8, "Vzz_1e21_V_per_m2": -1.82, "asymmetry": 0.27, "Vzz_axis": "along a"}}}, "ground_state": {"method": "r²SCAN", "program": "dft", "energy_above_hull_meV_per_atom": 9, "magnetic_order": "antiferromagnetic"}, "notes_on_the_results": {"notes": ["No hyperfine field is given, since in our tests at Eu and Gd its contact part was 3 to 8 times the whole measured field."]}, "run_times": {"this_property": ["r²SCAN single point with electric field gradients (16 atoms, 180 k-points, spin-polarised): 1.9 min on 16 vCPUs (Intel Xeon)."]}}